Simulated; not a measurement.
{"material": "amorphous SiO₂/largely crystalline HfO₂ with an oxide layer of 75% Al and 25% Li", "family": "dipole layers between amorphous silica and largely crystalline hafnia", "design": {"dopant": "Al", "codopant": "Li", "share": 25}, "added_cations_1e14_per_cm2": {"Al": 5.44, "Li": 1.81}, "method": "Learned potentials made this structure. NEP89 quenched the two films, and PET-MAD relaxed them, and then, with every mass set to 25 u, melted the middle of the stack at 5000 K, held it at 3200 K for 4.5 ps, cooled it to 1400 K in 9 ps and then to 100 K, and relaxed it. r²SCAN at 500 eV (PAW, Γ point, dipole correction) then relaxed it for up to 12 steps, towards 0.12 eV/Å. Atoms tagged 0 stayed where the potentials put them, and those tagged 2 moved as one body. The undoped stacks' and crystalline oxides' values were calculated beforehand in the DFT code, with the same PAW files. A threshold shift is the vacuum step of a blank, which is the same stack with a layer of HfO₂, less this stack's.", "check_against_measurements": "This method missed its check: for six elements, differences between mean shifts were 0.32 V off, where 0.25 was allowed and predicting no change gives 0.44. That supports a large change's direction, and not its size. The other quantities are unchecked. Measured with Al alone, in other stacks: +40 mV for each 10¹⁴/cm² (Suarez-Segovia et al., IEEE Electron Device Letters), and +0.12 V for 0.56 nm of its oxide (Zheng et al., IEEE Transactions on Electron Devices, 2022). No measured shift was compared for Li.", "limits": "There is no silicon channel, gate metal or fixed charge, and the layer was put at the interface by hand. The potentials have no explicit long-range electrostatics. PET-MAD's energies favour large dipoles more than r²SCAN's do, so it probably exaggerates differences between layers. The slab's free faces can set its gap. The melt's height is fixed by an assumed volume for each oxide, which the added thickness mostly repeats.", "note": "This is one small glass. Its step scatters from glass to glass by 0.6 to 1.2 V, depending on the layer, so only the mean of many is a prediction. A state's shares are as the DFT code divides it among the atoms, and another division would give other shares.", "zero_of_the_shifts": "The blank only adds HfO₂ to HfO₂, which should shift nothing, yet its vacuum step lies 0.26 ± 0.05 V from that of the stack with no layer, for an unknown cause. So the zero of these shifts is unsure by about that much, and those from the blank were mostly more negative than the measured ones.", "threshold_shift_of_all_cells_V": {"mean": -0.305, "standard_error": 0.081, "cells": 128, "mean_from_the_stack_with_no_layer": -0.041}, "r2SCAN": {"vacuum_step_hafnia_less_silica_eV": -1.958, "slab_gap_eV": 3.809, "highest_filled_state_shares": {"O": 0.95, "Si": 0.02, "Hf": 0.0, "Li": 0.01, "Al": 0.02}, "lowest_empty_state_shares": {"O": 0.39, "Si": 0.0, "Hf": 0.61, "Li": 0.0, "Al": 0.0}, "threshold_shift_V": 0.606, "largest_force_left_eV_per_angstrom": 0.101, "dopants": {"Al": {"effective_coordination_number": 4.05, "oxygen_bond_angstrom": 1.78, "share_of_its_oxygens_on_Si": 0.5, "share_of_its_oxygens_on_Hf": 0.5}, "Li": {"effective_coordination_number": 2.21, "oxygen_bond_angstrom": 1.922, "share_of_its_oxygens_on_Si": 0.5, "share_of_its_oxygens_on_Hf": 0.5}}, "Si_O_Si_bridges": 41, "oxygens_on_one_Si": 14, "O_O_bonds": 0}, "structure_from_the_learned_potentials": {"cell_angstrom": [10.5, 10.5, 28.0], "elements": "O O O O Si O O Si O Si O Si O O O O O Si Si O O Si Si Si O Si O O O Si O O O Si Si O O O Si O Si O O Si O Si O O Si O O O O O Si O O O O O O Si O Si Si O O O Si O O Si O O Hf O O O O O Hf O Hf Hf O O O Hf Hf O Hf Hf O O Hf Hf O O O O O O O O O Hf O O Hf Hf O O O O O O O Hf O O O Hf Hf Hf O Hf Hf O O O Hf O O O Hf O O O Hf O Hf O Hf O O O O Li O O Al O Li Al O Al O O O Al Al Al", "tags": "111010101100111010101010011111110101000001110000000000011001110011110001112212122212112122222111111122121221212212112121112111222212211221112122111111111111111111", "positions_angstrom": [[2.526, 6.508, 11.484], [7.91, 7.895, 10.136], [9.866, 2.173, 12.254], [5.884, 2.443, 5.655], [10.004, 2.52, 10.65], [0.564, 1.267, 5.57], [8.474, 3.934, 13.602], [8.22, 1.629, 8.455], [8.913, 5.814, 9.026], [8.383, 7.219, 11.602], [4.979, 0.571, 7.421], [3.121, 4.092, 7.838], [8.545, 6.436, 14.664], [0.894, 8.468, 10.585], [1.344, 8.124, 13.363], [8.508, 2.124, 5.416], [7.308, 8.78, 14.89], [9.2, 8.319, 6.033], [1.495, 7.888, 9.153], [8.0, 7.351, 5.427], [5.577, 0.586, 10.166], [5.835, 0.018, 8.674], [8.623, 8.007, 14.336], [1.862, 1.843, 8.933], [3.276, 1.653, 5.787], [4.468, 7.808, 9.145], [8.599, 2.146, 9.922], [3.248, 5.015, 9.177], [8.736, 8.347, 12.733], [3.604, 5.588, 10.659], [10.439, 4.062, 10.348], [0.938, 6.343, 9.228], [7.012, 6.582, 7.704], [10.18, 5.617, 9.998], [3.934, 6.487, 6.325], [3.024, 8.396, 9.528], [9.583, 1.3, 7.652], [5.411, 6.386, 5.631], [4.66, 1.943, 6.605], [0.157, 7.94, 5.383], [6.974, 6.236, 6.102], [2.059, 2.609, 12.461], [3.072, 2.128, 9.998], [5.677, 3.494, 15.152], [1.915, 0.639, 7.841], [9.534, 1.0, 6.049], [1.792, 3.168, 7.97], [2.84, 7.321, 5.466], [8.152, 7.243, 8.664], [7.395, 0.229, 8.267], [2.162, 9.77, 5.58], [4.149, 7.168, 7.767], [7.429, 4.682, 5.784], [3.195, 5.057, 6.55], [1.643, 8.293, 5.963], [4.504, 1.776, 12.182], [4.805, 6.738, 10.348], [9.048, 9.944, 5.782], [7.467, 2.858, 7.697], [9.771, 6.378, 11.374], [4.174, 2.952, 15.079], [5.763, 0.841, 11.793], [4.41, 3.12, 7.694], [1.981, 0.748, 6.196], [3.353, 2.688, 11.533], [0.608, 1.596, 9.918], [5.594, 8.922, 8.917], [3.922, 4.247, 11.492], [7.337, 3.072, 6.089], [9.196, 7.953, 7.636], [1.437, 8.235, 7.56], [1.907, 8.016, 11.851], [3.918, 0.613, 18.137], [1.796, 0.687, 16.63], [2.194, 0.616, 22.189], [0.442, 7.015, 22.613], [9.0, 3.06, 16.937], [2.198, 9.863, 20.604], [9.572, 0.47, 16.622], [5.695, 9.87, 20.601], [9.193, 0.617, 22.187], [5.695, 7.343, 20.802], [9.18, 10.01, 18.488], [5.694, 0.62, 22.185], [7.326, 5.859, 18.176], [3.522, 10.496, 14.679], [5.694, 2.093, 20.795], [7.675, 1.599, 16.274], [7.446, 8.457, 21.085], [7.445, 4.574, 22.558], [5.694, 5.869, 22.19], [0.446, 3.202, 21.087], [3.946, 4.574, 22.561], [9.94, 5.802, 17.214], [5.441, 9.452, 14.717], [0.496, 2.196, 17.051], [8.908, 8.296, 17.341], [4.348, 5.687, 17.801], [5.657, 9.963, 12.728], [4.05, 3.46, 19.032], [0.445, 4.572, 22.558], [9.195, 7.338, 20.792], [6.7, 2.338, 14.602], [7.448, 7.017, 22.612], [7.421, 0.588, 18.11], [7.445, 3.207, 21.084], [2.195, 7.335, 20.799], [8.647, 0.979, 14.46], [3.943, 8.455, 21.089], [9.054, 4.521, 18.408], [7.445, 9.824, 22.56], [0.443, 9.822, 22.555], [7.451, 3.397, 19.05], [2.195, 2.085, 20.797], [2.074, 8.704, 16.838], [5.65, 0.373, 16.238], [3.942, 7.015, 22.617], [5.777, 4.41, 18.454], [9.196, 2.088, 20.797], [5.8, 8.278, 17.232], [2.351, 3.1, 17.06], [2.45, 4.552, 18.367], [3.944, 3.206, 21.086], [3.749, 7.487, 17.057], [7.363, 8.753, 19.091], [2.085, 10.063, 18.397], [2.194, 5.866, 22.19], [5.694, 4.621, 20.603], [3.944, 1.765, 22.613], [3.946, 9.824, 22.562], [3.636, 1.396, 16.181], [7.444, 1.767, 22.61], [9.192, 9.866, 20.602], [3.841, 8.654, 18.859], [5.644, 9.982, 18.372], [9.196, 4.615, 20.601], [0.444, 1.764, 22.616], [1.974, 6.284, 17.4], [0.304, 7.561, 16.982], [0.438, 8.612, 18.827], [9.194, 5.868, 22.184], [6.117, 3.269, 16.776], [0.446, 8.452, 21.084], [2.197, 4.614, 20.606], [0.876, 0.31, 13.88], [7.136, 1.569, 12.041], [0.426, 2.698, 15.052], [4.786, 8.602, 11.758], [4.277, 7.928, 15.175], [0.388, 0.744, 18.738], [2.264, 9.664, 13.684], [0.461, 3.65, 18.787], [9.697, 4.265, 14.98], [7.487, 5.355, 13.693], [9.957, 8.659, 15.111], [7.355, 7.559, 17.759], [3.064, 9.182, 12.119], [7.231, 6.28, 12.216], [6.019, 4.934, 14.58], [9.99, 10.44, 14.936], [0.762, 2.069, 13.439], [8.131, 2.25, 13.261]]}, "structure_after_r2SCAN": {"cell_angstrom": [10.5, 10.5, 28.0], "elements": "O O O O Si O O Si O Si O Si O O O O O Si Si O O Si Si Si O Si O O O Si O O O Si Si O O O Si O Si O O Si O Si O O Si O O O O O Si O O O O O O Si O Si Si O O O Si O O Si O O Hf O O O O O Hf O Hf Hf O O O Hf Hf O Hf Hf O O Hf Hf O O O O O O O O O Hf O O Hf Hf O O O O O O O Hf O O O Hf Hf Hf O Hf Hf O O O Hf O O O Hf O O O Hf O Hf O Hf O O O O Li O O Al O Li Al O Al O O O Al Al Al", "tags": "111010101100111010101010011111110101000001110000000000011001110011110001112212122212112122222111111122121221212212112121112111222212211221112122111111111111111111", "positions_angstrom": [[2.504, 6.542, 11.471], [7.932, 8.008, 10.063], [9.818, 2.259, 12.178], [5.884, 2.443, 5.655], [10.006, 2.578, 10.587], [0.564, 1.267, 5.57], [8.406, 4.097, 13.4], [8.22, 1.629, 8.455], [8.888, 5.823, 9.058], [8.37, 7.339, 11.511], [4.979, 0.571, 7.421], [3.121, 4.092, 7.838], [8.459, 6.6, 14.5], [0.881, 8.507, 10.559], [1.294, 8.169, 13.335], [8.508, 2.124, 5.416], [7.227, 8.929, 14.757], [9.2, 8.319, 6.033], [1.495, 7.91, 9.145], [8.0, 7.351, 5.427], [5.51, 0.637, 10.114], [5.835, 0.018, 8.674], [8.528, 8.17, 14.176], [1.862, 1.843, 8.933], [3.276, 1.653, 5.787], [4.46, 7.825, 9.134], [8.602, 2.213, 9.888], [3.223, 5.028, 9.172], [8.683, 8.518, 12.59], [3.588, 5.622, 10.641], [10.468, 4.113, 10.333], [0.925, 6.373, 9.227], [7.012, 6.582, 7.704], [10.176, 5.664, 10.006], [3.934, 6.487, 6.325], [3.022, 8.418, 9.518], [9.583, 1.3, 7.652], [5.411, 6.386, 5.631], [4.66, 1.943, 6.605], [0.157, 7.94, 5.383], [6.974, 6.236, 6.102], [2.027, 2.72, 12.372], [3.077, 2.146, 9.979], [5.561, 3.678, 14.898], [1.915, 0.639, 7.841], [9.534, 1.0, 6.049], [1.792, 3.168, 7.97], [2.84, 7.321, 5.466], [8.152, 7.243, 8.664], [7.395, 0.229, 8.267], [2.162, 9.77, 5.58], [4.149, 7.168, 7.767], [7.429, 4.682, 5.784], [3.195, 5.057, 6.55], [1.643, 8.293, 5.963], [4.479, 1.825, 12.162], [4.788, 6.761, 10.341], [9.048, 9.944, 5.782], [7.467, 2.858, 7.697], [9.746, 6.454, 11.365], [4.057, 3.149, 14.8], [5.727, 0.903, 11.715], [4.41, 3.12, 7.694], [1.981, 0.748, 6.196], [3.353, 2.748, 11.491], [0.606, 1.614, 9.914], [5.593, 8.93, 8.924], [3.945, 4.291, 11.473], [7.337, 3.072, 6.089], [9.196, 7.953, 7.636], [1.437, 8.235, 7.56], [1.879, 8.05, 11.829], [3.796, 0.825, 17.906], [1.693, 0.911, 16.405], [2.061, 0.847, 21.892], [0.309, 7.245, 22.316], [8.877, 3.253, 16.693], [2.064, 10.094, 20.308], [9.468, 0.652, 16.408], [5.562, 10.101, 20.304], [9.06, 0.848, 21.89], [5.562, 7.574, 20.505], [9.061, 10.202, 18.222], [5.561, 0.851, 21.888], [7.192, 6.081, 17.849], [3.452, 10.651, 14.558], [5.561, 2.324, 20.498], [7.551, 1.788, 16.049], [7.312, 8.688, 20.788], [7.312, 4.805, 22.261], [5.561, 6.1, 21.893], [0.313, 3.433, 20.79], [3.812, 4.804, 22.265], [9.855, 5.964, 16.898], [5.347, 9.592, 14.591], [0.376, 2.4, 16.842], [8.805, 8.463, 17.117], [4.213, 5.867, 17.455], [5.624, 10.022, 12.626], [3.925, 3.681, 18.744], [0.311, 4.803, 22.261], [9.062, 7.569, 20.495], [6.608, 2.538, 14.369], [7.314, 7.248, 22.315], [7.32, 0.806, 17.905], [7.312, 3.437, 20.787], [2.061, 7.566, 20.502], [8.53, 1.128, 14.277], [3.81, 8.686, 20.792], [8.919, 4.743, 18.107], [7.312, 10.055, 22.263], [0.31, 10.053, 22.259], [7.313, 3.63, 18.761], [2.061, 2.316, 20.5], [1.938, 8.914, 16.527], [5.577, 0.608, 16.04], [3.809, 7.246, 22.32], [5.644, 4.64, 18.164], [9.062, 2.319, 20.5], [5.656, 8.531, 16.902], [2.226, 3.324, 16.787], [2.325, 4.766, 18.088], [3.811, 3.437, 20.79], [3.599, 7.678, 16.775], [7.2, 8.937, 18.788], [1.961, 10.264, 18.118], [2.061, 6.097, 21.893], [5.561, 4.852, 20.306], [3.811, 1.996, 22.316], [3.813, 10.054, 22.265], [3.537, 1.629, 15.966], [7.31, 1.998, 22.314], [9.059, 10.097, 20.305], [3.718, 8.856, 18.568], [5.531, 10.215, 18.102], [9.062, 4.846, 20.304], [0.311, 1.994, 22.319], [1.852, 6.515, 17.182], [0.191, 7.743, 16.711], [0.33, 8.821, 18.554], [9.061, 6.099, 21.887], [5.963, 3.441, 16.527], [0.312, 8.682, 20.787], [2.064, 4.845, 20.309], [0.821, 0.411, 13.742], [7.098, 1.644, 11.9], [0.316, 2.844, 14.858], [4.732, 8.595, 11.748], [4.128, 8.072, 14.89], [0.272, 0.947, 18.506], [2.2, 9.722, 13.638], [0.333, 3.868, 18.524], [9.681, 4.464, 14.723], [7.42, 5.508, 13.528], [9.858, 8.841, 14.92], [7.212, 7.781, 17.421], [3.015, 9.236, 12.09], [7.166, 6.449, 12.081], [5.926, 5.128, 14.37], [9.888, 10.613, 14.738], [0.725, 2.163, 13.302], [8.077, 2.405, 13.078]]}, "run_times": ["melt and quench of 2 cells with the learned potential PET-MAD, 64 runs (162 atoms): 2,732 to 5,122 s each on 4 vCPUs (AMD EPYC, Intel Xeon).", "r²SCAN relaxation, 128 runs (162 atoms): 128 to 1,038 s each on 16 vCPUs (AMD EPYC, Intel Xeon).", "HSE06 single point, 4 runs (162 atoms): 562 to 957 s each on 16 vCPUs (AMD EPYC, Intel Xeon)."]}